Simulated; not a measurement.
{"formula": "Y2PdSi", "space_group": "Amm2", "property": "optical response and colour of a metal", "method": {"name": "r²SCAN", "program": "dft", "known_error": "In our tests on 21 metals, its reflectance near 633 nm missed the measured one by 4 percentage points in the median, but by 19 to 28 in copper, TiN and AuAl₂, and in an earlier test by 38 in VN."}, "notes": ["The spectrum is that of independent particles, without local fields or spin–orbit coupling. The free electrons' damping isn't calculated, but taken as 0.1 eV. The transitions between bands are smeared by 0.1 eV, and their lifetimes, which would smooth peaks and dips, are left out.", "A reflectance is a flat surface's at normal incidence, and the colour is that of its mirror reflection in daylight. They and ε are means over polarisations. The film is free-standing and has that mean ε, and the sunlight is AM1.5G. The sphere is far smaller than the wavelength, and a value for a range is a mean over photon energy. The dip is the lowest clear local minimum from 390 to 750 nm, and its place is only rough.", "The lowest plasmon is taken as the first energy at which ε₁ rises through zero with an ε₂ under 2, or under 5 if that zero is sharp. The strongest peak of energy loss can lie far higher. Over 8 eV ε₁ often grazes zero, so the plasmon can be many eV wide, and another zero could have counted. Its energy hasn't been tested against measurement."], "structure": {"cell": {"a": 4.228, "b": 3.949, "c": 10.797}, "sites": [["Y", "2a", 0, 0, 0], ["Y", "2b", 0.5, 0, 0.2784], ["Pd", "2a", 0, 0, 0.7128], ["Si", "2b", 0.5, 0, 0.5612]], "relaxed_in": "r²SCAN", "starting_structure": "a calculated one from the Open Quantum Materials Database"}, "values": {"unscreened_plasma_energy_of_free_electrons_eV": 2.61, "least_unscreened_plasma_energy_over_polarisations_eV": 1.48, "polarisation_of_plasmon_and_onset": "along b", "lowest_plasmon_eV": 13.88, "interband_onset_eV": null, "reflectance_percent": {"450 nm": 44, "550 nm": 50, "633 nm": 52, "650 nm": 51}, "permittivity_at_633_nm": {"ε1": 1.4, "ε2": 18}, "dip_in_reflectance": {"wavelength_nm": 720, "reflectance_percent": 46}, "interband_ε2": {"0.5 eV": 32, "0.75 eV": 39, "1 eV": 32, "1.25 eV": 29, "1.5 eV": 20, "2 eV": 18, "3 eV": 8.3, "5 eV": 8.0}, "colour_CIELAB": {"L*": 76, "a*": -4, "b*": 6, "C*": 7}, "sunlight_absorbed_by_an_opaque_piece_percent": 47, "daylight_through_a_10_nm_film_percent": 28, "width_of_hyperbolic_range_eV": 0.0, "absorption_of_a_small_sphere_in_water_um2_per_um3": {"400 to 700 nm": 21, "700 to 1350 nm": 6.2}, "mean_interband_ε2_from_800_to_2500_nm": 31}, "ground_state": {"method": "r²SCAN", "program": "dft", "energy_above_hull_meV_per_atom": 13, "magnetic_order": "none"}, "notes_on_the_results": {"notes": ["The free electrons' plasma energy is 2.61 eV (2.6 along a, 3.4 along b and 1.5 along c). The plasmon is given for light polarised along b, where the crystal conducts best. That polarisation's ε₁ first rises through zero at 0.93 eV, but with an ε₂ of 22 that is too damped to count as a plasmon. The lowest zero that is sharp, or has little loss, is the plasmon at 13.88 eV.", "Up to 8 eV, the mean ε₂ of the transitions between bands has a local peak of 41 at 0.8 eV. For light polarised along b, the ε₂ of the transitions between bands is already over 1 at 0.3 eV, the lowest energy that is looked at, so no onset is given. A clear window, in which it stays under 1 just above the plasmon, is looked for only where the plasmon lies under 5 eV.", "At 633 nm, by axis, ε is 1.3 + 20i along a, −2.6 + 15i along b and 5.6 + 20i along c. Depending on the polarisation, it reflects 53% along a, 52% along b and 50% along c, a contrast of 3 points.", "The absorption of a small sphere of it in water has no strong, clear peak between 0.5 and 5 eV, but rises to 55 μm² per μm³ by 5 eV. The sphere's plasmon needs ε₁ near −3.5 and a small ε₂.", "From 1.85 eV to 3.15 eV, ε₁ is negative for one polarisation and positive for another, and that is the widest of several such stretches. But to count as hyperbolic it has to be larger in size than ε₂ in both, and no such range is 0.05 eV wide. Within that stretch it comes nearest at 1.96 eV, where ε is 1.2 + 20i along a, −2.6 + 15i along b and 5.6 + 20i along c."]}, "run_times": {"this_property": ["r²SCAN single point with independent-particle optics (4 atoms, 672 k-points, 42 empty bands, k·p interpolation between the k-points): 12 min on 4 vCPUs (AMD EPYC)."]}}